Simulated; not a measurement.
{"reaction": "GeF4(NHMe2) → GeF4 + HNMe2", "what": "Loss of NHMe2 from (dimethylamine)tetrafluorogermanium as a neutral molecule, in the gas", "ligands": {"NHMe2": "dimethylamine"}, "about": "Each species is calculated as one uncharged molecule in vacuum, in its lowest form found, whatever its form in a real solid, liquid or vapour. Molecules are chosen to fill series, and some have never been made.", "series": ["Loss of NHMe2 from MF4(NHMe2) as a neutral molecule, in the gas", "Loss of L from GeF4L as a neutral molecule, in the gas"], "method": {"program": "The DFT code, in Gaussian basis sets, with all electrons and scalar relativity (X2C).", "structures": "Shapes, conformers and spins were searched with the learned potential OrbMol-v2. The lowest few of each spin were then relaxed in PBE0-D3(BJ), which also gave the harmonic vibrations. That used x2c-TZVPPall on C and H, and the energies' basis on other atoms.", "energies": "Single points on those structures, each with a search for lower electronic states, in x2c-TZVPPall (quadruple zeta from K on) with added diffuse functions, and with no counterpoise correction. Open shells are unrestricted, and so is a singlet where that lowers it. Each species has the spin that is lowest in ωB97M-V, which is the main method. ωB97M(2) is a double hybrid.", "CCSD(T)": "On restricted Hartree–Fock orbitals, in x2c-TZVPPall, plus MP2's change on going to x2c-QZVPPall with added diffuse functions. Hf to Hg instead have cc-pwCVTZ-PP and cc-pwCVQZ-PP, with core potentials. The valence is correlated, with any shells just under it, and the rest is frozen. It isn't extrapolated to a complete basis.", "thermal_terms": "An ideal gas at 1 bar, of rigid rotors with PBE0-D3(BJ)'s unscaled harmonic vibrations. The entropy of modes under about 100 cm⁻¹ is damped by Grimme's formula. Only one conformer counts, so entropies and free energies of floppy molecules are rough. All the methods share these terms, and the spin–orbit shift.", "charges_and_bond_orders": "Intrinsic charges and spin populations come from the DFT code's own form of intrinsic atomic orbitals, and bond orders are Wiberg–Mayer indices in similar orbitals.", "spin_orbit_coupling": "Only degenerate radicals' first-order lowering is counted, from their PBE0 orbitals, or for a free atom from the DFT code's built-in PBE atom."}, "check_against_measurements": "This reaction counts as unchecked, as the check had too few cases like it. On 25 measured binding enthalpies of neutral ligands (mostly CO on transition metals, and amines and ethers on group 13), ωB97M-V is off by a mean of 13 kJ/mol (12%), and misses the marks that were set beforehand.", "check_of_the_search": "Of 139 random reactions that were searched again, with 2.5 times the effort and other random starts, 0 of 263 species and 2 of 32 saddles came out over 4 kJ/mol lower. The largest fall in a barrier was 41 kJ/mol (13%). The reaction enthalpies moved by a mean of 0.1 kJ/mol (0.04%). That leaves out 1 whose repeat hadn't ended.", "products_less_reactants": {"enthalpy_at_298_K_kJ_per_mol": {"ωB97M-V": 94.5, "PBE0-D3(BJ)": 90.0, "r²SCAN-D4": 98.8, "ωB97M(2)": 93.5, "CCSD(T)": 93.6}, "agreement": "The 5 values agree on its sign. They span 9 kJ/mol, or 9% of ωB97M-V's.", "its_parts_kJ_per_mol": {"ωB97M-V electronic energy": 104.4, "spin–orbit shift": 0.0, "PBE0-D3(BJ) zero-point energy": -11.3, "heating to 298 K": 1.4}, "PBE0-D3(BJ)_entropy_at_298_K_J_per_mol_K": 162, "ωB97M-V_Gibbs_energy_at_1_bar_kJ_per_mol": {"298 K": 46, "500 K": 13, "700 K": -20}, "D3(BJ)_dispersion's_part_of_PBE0's_value_kJ_per_mol": 13.1}, "the_broken_bond_in_PBE0-D3(BJ)": {"ligand": "NHMe2", "distances_Å": {"Ge–N": 2.104}, "bond_order": 0.42, "relaxed_force_constant_N_per_m": 102, "ligand's_intrinsic_charge_e": 0.31, "ligand's_Bader_charge_e": 0.2, "electronic_energy_to_part_the_unrelaxed_fragments_kJ_per_mol": 187, "their_relaxation_afterwards_kJ_per_mol": {"the rest": -83, "the ligand": -4}}, "ceilings_on_the_rate": {"method": "A rough ceiling, as no path was searched: the equilibrium constant, times the rate at which the two products would rejoin if every collision of hard spheres 5 Å across did so, and at most kT/h. A barrier to rejoining, a change of spin or the need to line up makes the real rate lower, perhaps by powers of ten. It's the forward rate alone, in the high-pressure limit, so a small molecule at a reactor's pressure can be far slower, and a surface far faster. The rates aren't checked against measurements, and an error of 10 kJ/mol changes one 8-fold at 300 °C. The methods share their entropies, whose error can be tenfold too, and isn't in the spread.", "200 °C": {"log10_of_the_rate_per_s": {"ωB97M-V": 7.9, "PBE0-D3(BJ)": 8.4, "r²SCAN-D4": 7.4, "ωB97M(2)": 8.0, "CCSD(T)": 8.0}, "spread_across_methods_in_powers_of_ten": 1.0, "in_ωB97M-V": {"set_by": "the products' parting", "ΔH_kJ_per_mol": 92, "log10_of_the_prefactor_of_exp(−ΔH/RT)_per_s": 18.1}}, "300 °C": {"log10_of_the_rate_per_s": {"ωB97M-V": 9.7, "PBE0-D3(BJ)": 10.1, "r²SCAN-D4": 9.3, "ωB97M(2)": 9.8, "CCSD(T)": 9.8}, "spread_across_methods_in_powers_of_ten": 0.8, "in_ωB97M-V": {"set_by": "the products' parting", "ΔH_kJ_per_mol": 91, "log10_of_the_prefactor_of_exp(−ΔH/RT)_per_s": 18.0}}, "400 °C": {"log10_of_the_rate_per_s": {"ωB97M-V": 10.9, "PBE0-D3(BJ)": 11.3, "r²SCAN-D4": 10.6, "ωB97M(2)": 11.0, "CCSD(T)": 11.0}, "spread_across_methods_in_powers_of_ten": 0.7, "in_ωB97M-V": {"set_by": "the products' parting", "ΔH_kJ_per_mol": 89, "log10_of_the_prefactor_of_exp(−ΔH/RT)_per_s": 17.9}}}, "species": [{"species": "GeF4(NHMe2)", "name": "(dimethylamine)tetrafluorogermanium", "formula": "C2H7F4GeN", "spin": "singlet", "starts_relaxed": {"by the learned potential": 40, "by DFT, until clearly higher": 2}, "in_PBE0-D3(BJ)": {"bonds_to_the_centre": [{"ligand": "F", "count": 4, "distances_Å": {"Ge–F": 1.729}, "bond_order": 0.63, "relaxed_force_constant_N_per_m": 405, "ligand's_intrinsic_charge_e": -0.55}, {"ligand": "NHMe2", "count": 1, "distances_Å": {"Ge–N": 2.104}, "bond_order": 0.42, "relaxed_force_constant_N_per_m": 102, "ligand's_intrinsic_charge_e": 0.31}], "angles_degrees": {"F–Ge–F": [95, 96, 116, 120], "F–Ge–N": [84, 180]}, "centre's_charge_e": {"intrinsic": 1.9, "Bader": 2.69}, "dipole_moment_D": 6.9, "highest_filled_level_eV": -9.59, "orbital_gap_eV": 8.72, "zero_point_energy_kJ_per_mol": 280.1, "entropy_at_298_K_J_per_mol_K": 413, "strongest_harmonic_infrared_bands_[cm⁻¹,km/mol]": [[328, 118], [715, 361], [938, 28], [1064, 45], [3063, 53]], "atoms_Å": "Ge 0.000 0.000 0.000; F 1.050 -1.353 0.231; F -1.461 -0.171 -0.907; F -0.736 -0.111 1.551; F 0.592 1.611 0.198; C 2.350 0.418 -1.810; N 0.911 0.125 -1.892; C 0.650 -1.057 -2.726; H 2.501 1.328 -1.236; H 2.773 0.534 -2.810; H 2.843 -0.411 -1.305; H 0.443 0.924 -2.309; H 1.099 -1.925 -2.246; H -0.423 -1.210 -2.811; H 1.087 -0.927 -3.719"}}, {"species": "GeF4", "name": "germanium tetrafluoride", "formula": "F4Ge", "spin": "singlet", "starts_relaxed": {"by the learned potential": 16, "by DFT, until clearly higher": 3}, "in_PBE0-D3(BJ)": {"bonds_to_the_centre": [{"ligand": "F", "count": 4, "distances_Å": {"Ge–F": 1.686}, "bond_order": 0.72, "relaxed_force_constant_N_per_m": 540, "ligand's_intrinsic_charge_e": -0.51}], "angles_degrees": {"F–Ge–F": [109]}, "centre's_charge_e": {"intrinsic": 2.05, "Bader": 2.73}, "dipole_moment_D": 0.0, "highest_filled_level_eV": -12.75, "orbital_gap_eV": 10.66, "zero_point_energy_kJ_per_mol": 25.7, "entropy_at_298_K_J_per_mol_K": 303, "strongest_harmonic_infrared_bands_[cm⁻¹,km/mol]": [[265, 124], [795, 334]], "atoms_Å": "Ge 0.000 0.000 0.000; F 1.228 -0.919 -0.701; F 0.504 1.603 0.133; F -0.352 -0.608 1.533; F -1.380 -0.076 -0.965"}}, {"species": "HNMe2", "name": "dimethylamine", "formula": "C2H7N", "smiles": "CNC", "spin": "singlet"}], "run_times": ["search over shapes, conformers and spins, with the learned potential OrbMol-v2, 3 runs (5 to 15 atoms): 15 to 103 s each on 4 vCPUs (AMD EPYC).", "PBE0-D3(BJ) relaxations and vibrations, in the DFT code (15 atoms): 144 s on 8 vCPUs (AMD EPYC).", "single points in four functionals, with PBE0's charges and bond orders, in the DFT code (15 atoms): 101 s on 8 vCPUs (AMD EPYC).", "PBE0-D3(BJ) relaxations and vibrations, in the DFT code, 2 runs (5 to 10 atoms): 17 to 91 s each on 4 vCPUs (AMD EPYC).", "single points in four functionals, with PBE0's charges and bond orders, in the DFT code, 2 runs (5 to 10 atoms): 18 to 28 s each on 4 vCPUs (AMD EPYC).", "CCSD(T) in a triple-zeta basis, and MP2 in a quadruple-zeta one, in the DFT code (15 atoms): 280 s on 16 vCPUs (AMD EPYC).", "CCSD(T) in a triple-zeta basis, and MP2 in a quadruple-zeta one, in the DFT code, 2 runs (5 to 10 atoms): 11 to 12 s each on 8 vCPUs (AMD EPYC).", "PBE0-D3(BJ) single points of the two unrelaxed fragments, in the DFT code (5 atoms): 8 s on 4 vCPUs (AMD EPYC)."]}